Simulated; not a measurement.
{"formula": "Li15(NH)7(NH2)", "space_group": "Pc", "property": "spin–orbit splittings at the band edges", "method": {"name": "r²SCAN with spin–orbit coupling", "program": "dft", "known_error": "In our tests on 11 semiconductors with no atom heavier than tellurium, r²SCAN's split-off energies were typically 5% under the measured ones (in Carrier and Wei, arXiv:cond-mat/0403409), while its gaps are usually too narrow, and its spin splittings have had only one test against measurement (Sakano et al., arXiv:1205.3005)."}, "notes": ["The bands, and so the gap, were made self-consistent with spin–orbit coupling, with no atom moved.", "The remaining notes are on the crystal's structure and ground state.", "The gap in r²SCAN is typically 20 to 30% too narrow, by our tests."], "values": {"r²SCAN_gap_without_the_coupling_eV": 3.1, "r²SCAN_gap_with_the_coupling_eV": 3.1, "valence_top_at": "Γ", "conduction_bottom_at": "Γ", "valence_spin_splitting_meV": 0, "valence_spin_splitting_coefficient_α_eV_Å": "under 0.05", "conduction_spin_splitting_meV": 0, "conduction_spin_splitting_coefficient_α_eV_Å": "under 0.05"}, "structure": {"cell": {"a": 7.054, "b": 10.162, "c": 7.055, "beta": 91.18}, "sites": [["Li", "2a", 0, 0.0951, 0], ["Li", "2a", 0.0524, 0.3658, 0.5038], ["Li", "2a", 0.0582, 0.1319, 0.5117], ["Li", "2a", 0.0974, 0.4043, 0.0101], ["Li", "2a", 0.3016, 0.1121, 0.7385], ["Li", "2a", 0.3041, 0.3899, 0.7199], ["Li", "2a", 0.3124, 0.3915, 0.2942], ["Li", "2a", 0.5464, 0.3901, 0.0206], ["Li", "2a", 0.5594, 0.1279, 0.496], ["Li", "2a", 0.561, 0.2535, 0.777], ["Li", "2a", 0.5685, 0.3796, 0.5019], ["Li", "2a", 0.5971, 0.0961, 0.0076], ["Li", "2a", 0.8064, 0.1162, 0.2715], ["Li", "2a", 0.8182, 0.115, 0.7308], ["Li", "2a", 0.8489, 0.3576, 0.7597], ["N", "2a", 0.0474, 0.0039, 0.7513], ["N", "2a", 0.0749, 0.494, 0.756], ["N", "2a", 0.3159, 0.2563, 0.5203], ["N", "2a", 0.3178, 0.2614, 0.9742], ["N", "2a", 0.5432, 0.4861, 0.7588], ["N", "2a", 0.57, 0.0141, 0.7499], ["N", "2a", 0.79, 0.233, 0.9763], ["N", "2a", 0.8055, 0.2437, 0.5185], ["H", "2a", 0.1535, 0.0654, 0.2515], ["H", "2a", 0.1881, 0.2377, 0.915], ["H", "2a", 0.3113, 0.2, 0.399], ["H", "2a", 0.3244, 0.1999, 0.0884], ["H", "2a", 0.4535, 0.0469, 0.2451], ["H", "2a", 0.6775, 0.4749, 0.261], ["H", "2a", 0.7926, 0.2948, 0.3928], ["H", "2a", 0.8258, 0.2956, 0.0856], ["H", "2a", 0.9527, 0.451, 0.2483]], "relaxed_in": "r²SCAN", "starting_structure": "a calculated one from the Materials Project"}, "ground_state": {"method": "r²SCAN", "program": "dft", "energy_above_hull_meV_per_atom": 5, "magnetic_order": "none"}, "notes_on_the_results": {"notes": ["Without the coupling, neither edge is a threefold level that lies clear of the other bands, so no split-off energy is given.", "Spins at the valence edge: the band's two branches lie within 1 meV of each other. Near Γ they have no splitting that is linear in k, or one with a coefficient under 0.05 eV Å. The fit gives about 0.008, which is too small to be resolved here.", "Spins at the conduction edge: the band's two branches lie within 1 meV of each other. Near Γ they have no splitting that is linear in k, or one with a coefficient under 0.05 eV Å."]}, "run_times": {"this_property": ["r²SCAN+SOC single point with band energies (64 atoms, 24 k-points, with a search for the band edges over many further k-points): 3.4 min on 16 vCPUs (Intel Xeon)."]}}